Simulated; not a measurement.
{"formula": "Ca2TaMoO6", "space_group": "P2_1/c", "property": "band gap", "method": {"name": "HSE06, without phonons or spin–orbit coupling", "program": "dft", "known_error": "In our one test on a magnet of a 4d or 5d metal HSE06's gap was about 2 eV wider than the measured one, and in 44 magnetic insulators of 3d metals it missed by 0.7 eV on average."}, "notes": ["Spin–orbit coupling, which is left out, may change this gap.", "An atomic sphere holds only a third to three quarters of a 4d or 5d ion's spin.", "Coordinates of k are in the reciprocal axes of the conventional cell.", "The remaining notes are on the crystal's structure and ground state.", "The gap in r²SCAN+U may be too narrow, but a U on Mo or W can also open a gap in a crystal that is really a metal.", "r²SCAN+U can choose the wrong magnetic order, or give one to a crystal that really has none."], "caution": "Some of these results are doubtful; see the notes after them.", "structure": {"cell": {"a": 5.488, "b": 5.68, "c": 9.567, "beta": 124.73}, "sites": [["Ca", "4e", 0.2342, 0.0529, 0.7476], ["Mo", "2a", 0, 0, 0], ["Ta", "2d", 0.5, 0, 0.5], ["O", "4e", 0.1592, 0.1931, 0.4517], ["O", "4e", 0.2532, 0.7122, 0.4434], ["O", "4e", 0.3595, 0.0376, 0.2585]], "relaxed_in": "r²SCAN+U (U = 2.7 eV on Mo)", "starting_structure": "a guess, made by putting other elements into a known structure and scaling its cell"}, "values": {"band_gap_eV": 2.35, "gap_type": "indirect", "valence_top_at": "zone-boundary point k = (0.5, 0.5, 0)", "conduction_bottom_at": "Γ", "least_direct_gap_eV": 2.61, "least_direct_gap_at": "zone-boundary point k = (0, 0, 0.5)", "band_gap_with_spin_orbit_eV": null, "sizes_of_the_largest_moments_within_atomic_spheres_μB": {"Mo": 1.67}}, "ground_state": {"method": "r²SCAN+U", "program": "dft", "energy_above_hull_meV_per_atom": 0, "band_gap_eV": 2.54, "band_gap_with_spin_orbit_eV": 2.5, "magnetic_order": "antiferromagnetic"}, "notes_on_the_results": {"notes": ["HSE06 can hold up moments and open a false gap in a compound of a 4d or 5d metal that is really a metal, as many ruthenates and molybdates are.", "HSE06 with spin–orbit coupling isn't set up here for magnets. The change that the coupling makes in r²SCAN+U would leave a gap of 2.31 eV, but what it does to this partly filled shell there needn't hold in HSE06.", "The remaining notes are on the crystal's structure and ground state.", "In rougher runs, whose k-points may differ, another magnetic order lies only 0.2 meV per Mo below the one that is given, and has a gap in r²SCAN+U that is about 0.3 eV wider."]}, "run_times": {"this_property": ["HSE06 single point with band energies (20 atoms, 36 k-points, bands at 6 k-points, spin-polarised): 40 s on 16 vCPUs (AMD EPYC).", "PBEsol+U single point (20 atoms, 12 k-points, spin-polarised): 11 s on 4 vCPUs (AMD EPYC).", "HSE06 single point (20 atoms, 36 k-points, spin-polarised): 40 s on 16 vCPUs (AMD EPYC).", "Together these used 22 vCPU-minutes."]}}